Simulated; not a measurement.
{"formula": "Tb2Sn2O7", "space_group": "Fd-3m", "property": "lattice thermal conductivity", "of": {"temperature_K": 300}, "method": {"name": "the phonons' Boltzmann equation with three-phonon, four-phonon and isotope scattering, and wave-like tunnelling between branches, on forces from r²SCAN", "program": "Our DFT code, phono3py 4.13 and FourPhonon 1.3, with our own scripts for the force constants", "known_error": "In our test of r²SCAN near 300 K on 44 crystals that are bonded in three dimensions, it lay typically 13% above single crystals' measured values and 50% above polycrystals', and one in ten was off by a factor of 2."}, "notes": ["The crystal is taken as perfectly ordered, and any mixing of its elements on one kind of site, as in a solid solution, would usually lower the conductivity, and greatly if their masses differ widely.", "The conductivity is a mean over directions, for the perfect lattice as it is at 0 K, whether or not that survives to this temperature.", "The force constants were fitted to the forces in 32 randomly displaced supercells, with Born charges found by perturbation theory in our DFT code with r²SCAN.", "The strongest bonds set the cubic forces' share, which says little of a loosely held atom.", "The carriers' medians are weighted by the heat that each mode carries, and that of the free path needn't be the product of the other two. These medians follow whichever modes still carry the heat, so more scattering can raise them.", "Branches are counted from the lowest at each wavevector.", "The phonons' mesh has 343 wavevectors, and a listed mode's share of the heat is that of all its equivalent wavevectors together. The modes nearest Γ also stand for the longer waves that the mesh misses, so their shares, and those of the lowest frequencies, depend on the mesh.", "Tunnelling between branches is in the conductivity, and is left out of the shares of the heat and of the medians.", "The 4f levels of Tb, which scatter phonons and hold heat in a real crystal, are left out.", "Wavevectors q are in the reciprocal axes of the conventional cell.", "Our tests of these vibrations against measurement had no crystal with a partly filled 4f shell in the core.", "The values leave out spin–orbit coupling.", "The remaining notes are on the crystal's structure and ground state.", "Tb is calculated as trivalent, with its 4f electrons held in the core, so their moment and levels are left out. Its PAW file is pslibrary's, regenerated with an added f projector that was set by agreement with VASP.", "Tb's filled 4f level can really lie above the anions' bands, and narrow the gap greatly.", "The gap in r²SCAN is usually too narrow, unless a real 4f level lies inside it.", "The ground state's values with spin–orbit coupling are our DFT code's without it, plus the changes that VASP finds in r²SCAN, since our DFT code can't add it with our PAW files that hold 4f electrons in the core."], "values": {"conductivity_W_per_m_K": 3.7, "isotopically_pure_conductivity_W_per_m_K": 3.7, "conductivity_in_100_nm_grains_W_per_m_K": 2.4, "frequency_below_which_heat_is_carried_in_100_nm_grains_cm-1": {"50%": 68, "90%": 261}, "percent_of_heat_by_the_lowest_three_branches_in_100_nm_grains": 51, "lattice_thermal_diffusivity_mm2_per_s": 1.5, "isochoric_heat_capacity_MJ_per_m3_K": 2.51, "heat_carriers": {"median_free_path_nm": 39, "median_speed_km_per_s": 3.3, "median_lifetime_ps": 10, "percent_of_heat_capacity_that_carries_half_the_heat": 0.34}, "frequency_below_which_heat_is_carried_cm-1": {"50%": 48, "90%": 207}, "percent_of_heat_by_frequency_cm-1": {"0 to 50": 52, "50 to 100": 27, "100 to 150": 7, "150 to 200": 4, "200 to 250": 4, "250 to 300": 2, "over 300": 5}, "percent_of_heat_by_branch": {"1": 27, "2": 29, "3": 12, "4": 1, "5": 1, "6": 9, "7 to 66": 21}, "modes_that_carry_the_most_heat": [{"branch": 1, "at": "q = (1/7, 1/7, 1/7)", "equivalent_wavevectors": 8, "frequency_cm-1": 28, "speed_km_per_s": 3.4, "lifetime_ps": 66, "percent_of_heat": 14.8}, {"branch": 2, "at": "q = (1/7, 1/7, 1/7)", "equivalent_wavevectors": 8, "frequency_cm-1": 28, "speed_km_per_s": 3.4, "lifetime_ps": 66, "percent_of_heat": 14.8}, {"branch": 3, "at": "q = (1/7, 1/7, 1/7)", "equivalent_wavevectors": 8, "frequency_cm-1": 50, "speed_km_per_s": 6.1, "lifetime_ps": 10, "percent_of_heat": 7.3}, {"branch": 2, "at": "q = (2/7, 2/7, 0)", "equivalent_wavevectors": 12, "frequency_cm-1": 45, "speed_km_per_s": 2.9, "lifetime_ps": 23, "percent_of_heat": 4.3}, {"branch": 6, "at": "q = (3/7, 1/7, 1/7)", "equivalent_wavevectors": 24, "frequency_cm-1": 90, "speed_km_per_s": 4.8, "lifetime_ps": 4.3, "percent_of_heat": 4.0}, {"branch": 2, "at": "q = (3/7, 1/7, 1/7)", "equivalent_wavevectors": 24, "frequency_cm-1": 52, "speed_km_per_s": 2.9, "lifetime_ps": 11, "percent_of_heat": 3.8}, {"branch": 1, "at": "q = (2/7, 0, 0)", "equivalent_wavevectors": 6, "frequency_cm-1": 32, "speed_km_per_s": 3.3, "lifetime_ps": 25, "percent_of_heat": 3.7}, {"branch": 2, "at": "q = (2/7, 0, 0)", "equivalent_wavevectors": 6, "frequency_cm-1": 32, "speed_km_per_s": 3.3, "lifetime_ps": 25, "percent_of_heat": 3.7}], "heat_capacity_weighted_anharmonic_linewidth_percent_of_frequency": 3.5, "cubic_forces_at_classical_thermal_displacements_percent_of_harmonic": 14, "four_phonon_percent_of_heat_carrying_phonons_scattering": 13, "tunnelling_percent_of_conductivity": 13}, "structure": {"origin_choice": 2, "cell": {"a": 10.417}, "sites": [["Tb", "16c", 0, 0, 0], ["Sn", "16d", 0.5, 0.5, 0.5], ["O", "8a", 0.125, 0.125, 0.125], ["O", "48f", 0.4128, 0.125, 0.125]], "relaxed_in": "r²SCAN", "starting_structure": "a calculated one from the Materials Project"}, "ground_state": {"method": "r²SCAN", "program": "our DFT code", "energy_above_hull_meV_per_atom": 0, "magnetic_order_without_4f_moments": "none"}, "notes_on_the_results": {"notes": ["The conductivity would be 23% higher without four-phonon scattering, and unchanged in the relaxation-time approximation.", "Our own correction for the longest sound waves, which phono3py's mesh samples poorly, gives 19% of the conductivity.", "The grains' walls are taken to scatter every phonon. The conductivity in grains includes 0.48 W/(m K) of tunnelling, which was calculated again with the walls' scattering added to the modes' widths.", "Tunnelling isn't calculated again for the mean values without four-phonon scattering and with one isotope of each element, but is held at 0.48 W/(m K).", "By the fitted force constants, the lowest optical mode at Γ is 62 cm⁻¹, with 99% of its kinetic energy on Tb; and the lowest mode of the waves that double the cell, at L, is 63 cm⁻¹, moving the atoms mostly across the wavevector, with 100% of its kinetic energy on Tb. A mode can be low because its atoms are heavy, so these shares needn't show which atom is held most loosely.", "A separate calculation of its harmonic spectrum, by frozen waves, found no imaginary mode at its own wavevectors."]}, "run_times": {"this_property": ["Drawing of randomly displaced supercells: 1 s on 4 vCPUs (AMD EPYC).", "Our DFT code, r²SCAN single point, 24 runs: from 9 s (110 atoms, 2 k-points) to 29 s (110 atoms, 2×2×2 k-mesh) on 16 vCPUs (AMD EPYC), summing to 6.0 min.", "Our DFT code, r²SCAN single point, 12 runs: from 20 s (88 atoms, 2 k-points) to 23 s (66 atoms, 4 k-points) on 4 vCPUs (AMD EPYC), summing to 4.3 min.", "Our DFT code, r²SCAN DFPT permittivity and Born charges with their ground state (22 atoms, 3×3×3 k-mesh, 4×4×4 k-mesh for the field's response in a reduced basis): 2.0 min on 16 vCPUs (AMD EPYC).", "phono3py and FourPhonon, phonon Boltzmann transport with three-phonon scattering and randomly sampled four-phonon processes, after a fit of force constants to given forces (22 atoms, 343 three-phonon q-points): 70 s on 16 vCPUs (AMD EPYC).", "Together these used 2.7 vCPU-hours."]}}